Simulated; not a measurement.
{"formula": "ZrRhPdGa", "space_group": "I-4m2", "property": "orbital make-up of the electronic states", "method": {"name": "r²SCAN, with Löwdin's projections of the states", "program": "our DFT code", "known_error": "In our tests on 61 crystals, our DFT code and VASP agreed within 0.05 eV on a centre and 1 point on a share nine times in ten, but another choice of orbitals often changes a share by 10 to 60% of itself, and typically moves a centre by 0.1 eV, or by 0.3 for an early metal's d and 0.7 for a metal's p."}, "notes": ["Our DFT code projects the states on free atoms' orbitals, made orthogonal by Löwdin's method, and our own script averages over energy, so counts and shares are approximate.", "A shell's centre is the mean energy of the middle 80% of its filled states, over all its element's atoms, and its marks are the means around their 10% and 90% points. Its count includes its share of the bonds, so a formally empty shell has one too.", "Energies are from the Fermi level, and states are counted down to −12 eV, or −17 for Zr 4d, Ga 4s and Ga 4p. A shell may have gaps between its marks, so its centre is a mean and needn't be a level. Weight in a distant band can pull a mark far out, and the centre too.", "Densities of states are of both spins, and are converged to about 5%, except beside narrow peaks and in dips. Those at the Fermi level are averaged over about 0.1 eV, so beside a steep edge they take in its tail.", "The rest of the states lies in shells that aren't named, such as most elements' outer s, or in no orbital, as between the atoms. Most metals' empty p shells aren't projected on, so their neighbours' counts and shares take in part of that weight."], "structure": {"cell": {"a": 4.103, "c": 7.54}, "sites": [["Zr", "2a", 0, 0, 0], ["Rh", "2c", 0, 0.5, 0.25], ["Pd", "2d", 0, 0.5, 0.75], ["Ga", "2b", 0, 0, 0.5]], "relaxed_in": "r²SCAN", "starting_structure": "a calculated one from the Alexandria database"}, "values": {"filled_shells": {"Zr 4d": {"electrons_per_atom": 2.9, "centre_eV": -3.16, "lower_mark_eV": -6.1, "upper_mark_eV": -0.7}, "Rh 4d": {"electrons_per_atom": 8.3, "centre_eV": -2.97, "lower_mark_eV": -4.9, "upper_mark_eV": -1.7}, "Pd 4d": {"electrons_per_atom": 9.2, "centre_eV": -4.11, "lower_mark_eV": -5.3, "upper_mark_eV": -2.3}, "Ga 4s": {"electrons_per_atom": 1.2, "centre_eV": -7.29, "lower_mark_eV": -8.7, "upper_mark_eV": -2.2}, "Ga 4p": {"electrons_per_atom": 2.3, "centre_eV": -3.49, "lower_mark_eV": -5.7, "upper_mark_eV": -0.8}}, "states_at_the_fermi_level_per_eV_per_atom": 0.15, "mean_states_per_eV_per_atom_in_ranges_from_the_fermi_level": {"−1.5 to 0 eV": 0.36, "−0.3 to 0 eV": 0.23, "0 to 0.3 eV": 0.64, "0 to 1.5 eV": 0.54}, "shares_at_the_fermi_level_percent": {"Zr 4d": 34, "Ga 4p": 25, "Rh 4d": 19, "Pd 4d": 13, "Ga 4s": 1, "the rest": 8}, "states_at_the_fermi_level_per_eV_per_atom_of_its_element": {"Zr 4d": 0.2, "Rh 4d": 0.11, "Pd 4d": 0.077, "Ga 4s": 0.003, "Ga 4p": 0.15}}, "ground_state": {"method": "r²SCAN", "program": "our DFT code", "energy_above_hull_meV_per_atom": 40, "magnetic_order": "none"}, "notes_on_the_results": {"notes": ["Within 1.5 eV of the Fermi level the density of states, per eV and atom and averaged over about 0.1 eV, is highest (1.42) at +0.30 eV. It stays above half of that from +0.18 to +0.47 eV. Within 1.5 eV of the Fermi level it is lowest (0.14) at +0.05 eV."]}, "run_times": {"this_property": ["Our DFT code, r²SCAN single point with density of states (4 atoms, 10×10×10 k-mesh, 18×18×18 k-mesh for the density of states): 46 s on 4 vCPUs (AMD EPYC)."]}}